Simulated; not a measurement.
{"formula": "C5H3Cl2HgI2N", "space_group": "C2/c", "property": "Bader charges", "method": {"name": "r²SCAN+rVV10, with Bader's analysis of the density", "program": "our DFT code", "known_error": "In our tests on over 100 crystals, our DFT code's and VASP's mean charges of an element differed by 0.01 e in the median, and by about 0.3 e at most, in perchlorates, where our DFT code's match a calculation with all the electrons."}, "notes": ["Sites are numbered by element in the order of the structure's list, and are given only where an element's atoms differ by 0.05 e or more.", "A Bader charge is not an oxidation state: in a salt it's usually smaller, and in an alloy it also counts how the atoms share the space.", "Our own script averages the atoms' charges, and gives any maximum of the density on a bond between two like atoms of a non-metal or metalloid to those atoms.", "The values leave out spin–orbit coupling.", "The remaining notes are on the crystal's structure and ground state.", "The gap in r²SCAN+rVV10 is typically 20 to 30% too narrow, by our tests."], "structure": {"cell": {"a": 29.862, "b": 4.262, "c": 18.476, "beta": 114.86}, "sites": [["Hg", "8f", 0.1057, 0.1071, 0.4778], ["C", "8f", 0.0954, 0.0607, 0.1503], ["C", "8f", 0.1067, 0.0766, 0.2313], ["C", "8f", 0.1486, 0.0706, 0.7863], ["C", "8f", 0.1638, 0.2489, 0.675], ["C", "8f", 0.1774, 0.2351, 0.7567], ["N", "8f", 0.1237, 0.1006, 0.6239], ["H", "8f", 0.0632, 0.1785, 0.1062], ["H", "8f", 0.1586, 0.0577, 0.8497], ["H", "8f", 0.1855, 0.3796, 0.6505], ["I", "8f", 0.0307, 0.2993, 0.9234], ["I", "8f", 0.1837, 0.4413, 0.4898], ["Cl", "8f", 0.0682, 0.2781, 0.263], ["Cl", "8f", 0.2304, 0.4222, 0.8209]], "relaxed_in": "r²SCAN+rVV10", "starting_structure": "a measured one from the Crystallography Open Database"}, "values": {"mean_charges_e": {"Hg": 0.52, "C": 0.28, "N": -1.31, "H": 0.12, "I": -0.28, "Cl": -0.21}, "charges_of_unlike_sites_e": {"C1": 0.6, "C2": 0.08, "C3": 0.06, "C4": 0.6, "C5": 0.08}, "mean_basin_volumes_Å3": {"Hg": 25.6, "C": 9.8, "N": 15.3, "H": 6.1, "I": 47.6, "Cl": 31.1}}, "ground_state": {"method": "r²SCAN+rVV10", "program": "our DFT code", "energy_above_hull_meV_per_atom": 257, "magnetic_order": "none"}, "run_times": {"this_property": ["Our DFT code, r²SCAN+rVV10 single point with Bader charges (56 atoms, 45 k-points): 45 s on 16 vCPUs (AMD EPYC)."]}}